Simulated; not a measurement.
{"formula": "LiMoF6", "space_group": "C2/m", "property": "Bader charges", "method": {"name": "r²SCAN+U (U = 2.7 eV on Mo), with Bader's analysis of the density", "program": "our DFT code", "known_error": "In our tests on over 100 crystals, our DFT code's and VASP's mean charges of an element differed by 0.01 e in the median, and by about 0.3 e at most, in perchlorates, where our DFT code's match a calculation with all the electrons."}, "notes": ["A Bader charge is not an oxidation state: in a salt it's usually smaller, and in an alloy it also counts how the atoms share the space.", "Our own script averages the atoms' charges, and gives any maximum of the density on a bond between two like atoms of a non-metal or metalloid to those atoms.", "The remaining notes are on the crystal's structure and ground state.", "The gap in r²SCAN+U may be too narrow, but a U on Mo or W can also open a gap in a crystal that is really a metal.", "r²SCAN+U can choose the wrong magnetic order, or give one to a crystal that really has none.", "A U can give moments to a compound with one d electron that really has none, as it does the metal SrVO₃, and VO₂, whose ions really pair.", "With a U, an order of the d orbitals can distort a crystal far more than it really does."], "caution": "The crystal's structure or ground state is in some doubt; see the notes after the results.", "values": {"mean_charges_e": {"Li": 0.93, "Mo": 3.02, "F": -0.66}, "mean_basin_volumes_Å3": {"Li": 3.0, "Mo": 8.9, "F": 15.4}}, "structure": {"cell": {"a": 9.06, "b": 5.582, "c": 5.211, "beta": 124.7}, "sites": [["Li", "2a", 0, 0, 0], ["Mo", "2d", 0, 0.5, 0.5], ["F", "4i", 0.2559, 0, 0.1468], ["F", "8j", 0.0517, 0.2564, 0.3138]], "relaxed_in": "r²SCAN+U (U = 2.7 eV on Mo)", "starting_structure": "a calculated one, made by putting other elements into a structure from the Materials Project or the Crystallography Open Database and relaxing it with the learned potential PET-OMat"}, "ground_state": {"method": "r²SCAN+U", "program": "our DFT code", "energy_above_hull_meV_per_atom": 0, "magnetic_order": "ferromagnetic", "kind_of_order_is_decided_in_this_method": false}, "notes_on_the_results": {"notes": ["The basins leave out 4% of the cell, where the density is under 0.001 electrons per bohr³.", "The remaining notes are on the crystal's structure and ground state.", "The crystal's relaxation moved far from the starting structure.", "The crystal's relaxation began in space group Fm-3m with 8 atoms in the primitive cell, and didn't keep that symmetry.", "The magnetic order is undecided, since the lowest states are too close to rank with confidence.", "The gap depends on the order: in r²SCAN+U and on the same k-points, another state, with opposed spins and no net moment, has a gap that is 0.06 eV wider."]}, "run_times": {"this_property": ["Our DFT code, r²SCAN+U single point with Bader charges (8 atoms, 384 k-points, spin-polarised): 15 s on 16 vCPUs (Intel Xeon)."]}}